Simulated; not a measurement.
{"formula": "C15H18O4", "space_group": "P2_1", "property": "Bader charges", "method": {"name": "r²SCAN+rVV10, with Bader's analysis of the density", "program": "our DFT code", "known_error": "In our tests on over 100 crystals, our DFT code's and VASP's mean charges of an element differed by 0.01 e in the median, and by about 0.3 e at most, in perchlorates, where our DFT code's match a calculation with all the electrons."}, "notes": ["Sites are numbered by element in the order of the structure's list, and are given only where an element's atoms differ by 0.05 e or more.", "A Bader charge is not an oxidation state: in a salt it's usually smaller, and in an alloy it also counts how the atoms share the space.", "Our own script averages the atoms' charges, and gives any maximum of the density on a bond between two like atoms of a non-metal or metalloid to those atoms.", "The remaining notes are on the crystal's structure and ground state.", "In a crystal of molecules, the gap in r²SCAN+rVV10 was typically 35 to 45% narrower than by G₀W₀ in our tests."], "structure": {"cell": {"a": 11.694, "b": 4.821, "c": 12.126, "beta": 106.83}, "sites": [["C", "2a", 0.0053, 0, 0.1432], ["C", "2a", 0.1181, 0.3692, 0.8878], ["C", "2a", 0.1362, 0.2249, 0.691], ["C", "2a", 0.1455, 0.137, 0.5005], ["C", "2a", 0.1825, 0.4069, 0.7949], ["C", "2a", 0.206, 0.4952, 0.995], ["C", "2a", 0.2107, 0.4271, 0.3578], ["C", "2a", 0.2328, 0.2078, 0.4361], ["C", "2a", 0.2939, 0.496, 0.3006], ["C", "2a", 0.3152, 0.352, 0.8567], ["C", "2a", 0.328, 0.4681, 0.978], ["C", "2a", 0.3393, 0.0598, 0.4566], ["C", "2a", 0.3991, 0.3446, 0.32], ["C", "2a", 0.4034, 0.4609, 0.798], ["C", "2a", 0.4219, 0.1263, 0.3984], ["H", "2a", 0.0004, 0.2212, 0.1612], ["H", "2a", 0.0453, 0.9764, 0.0726], ["H", "2a", 0.0655, 0.9044, 0.2199], ["H", "2a", 0.0537, 0.1844, 0.451], ["H", "2a", 0.1107, 0.1462, 0.9011], ["H", "2a", 0.1276, 0.5409, 0.342], ["H", "2a", 0.1524, 0.9203, 0.5278], ["H", "2a", 0.1755, 0.6235, 0.7666], ["H", "2a", 0.1905, 0.7192, 0.9995], ["H", "2a", 0.2031, 0.4057, 0.0768], ["H", "2a", 0.2776, 0.6704, 0.2417], ["H", "2a", 0.3565, 0.8882, 0.5171], ["H", "2a", 0.3809, 0.6734, 0.7692], ["H", "2a", 0.4006, 0.332, 0.7233], ["H", "2a", 0.4139, 0.0263, 0.9154], ["H", "2a", 0.4624, 0.3982, 0.2735], ["H", "2a", 0.4939, 0.4566, 0.8566], ["H", "2a", 0.5035, 0.0064, 0.4145], ["O", "2a", 0.0736, 0.0218, 0.6863], ["O", "2a", 0.1752, 0.3116, 0.6036], ["O", "2a", 0.3287, 0.0589, 0.8791], ["O", "2a", 0.4226, 0.5137, 0.0499]], "relaxed_in": "r²SCAN+rVV10", "starting_structure": "a measured one from the Crystallography Open Database"}, "values": {"mean_charges_e": {"C": 0.22, "H": 0.08, "O": -1.18}, "charges_of_unlike_sites_e": {"C1": -0.02, "C2": 0.06, "C3": 1.63, "C4": 0.4, "C5": 0.0, "C6": -0.04, "C7": -0.05, "C8": -0.01, "C9": -0.04, "C10": 0.5, "C11": 1.04, "C12": -0.05, "C13": -0.04, "C14": -0.02, "C15": -0.04, "H1": 0.03, "H2": 0.0, "H3": 0.02, "H4": 0.08, "H5": 0.01, "H6": 0.07, "H7": 0.07, "H8": 0.09, "H9": 0.05, "H10": 0.06, "H11": 0.05, "H12": 0.05, "H13": 0.04, "H14": 0.03, "H15": 0.62, "H16": 0.06, "H17": 0.05, "H18": 0.05, "O1": -1.24, "O2": -1.13, "O3": -1.14, "O4": -1.23}, "mean_basin_volumes_Å3": {"C": 9.0, "H": 6.5, "O": 16.4}}, "ground_state": {"method": "r²SCAN+rVV10", "program": "our DFT code", "energy_above_hull_meV_per_atom": 163, "magnetic_order": "none"}, "notes_on_the_results": {"notes": ["The basins leave out 3% of the cell, where the density is under 0.001 electrons per bohr³.", "The remaining notes are on the crystal's structure and ground state.", "Its volume ends 6% smaller than in the measured structure from which it began. The calculation leaves out thermal and zero-point expansion."]}, "run_times": {"this_property": ["Our DFT code, r²SCAN+rVV10 single point with Bader charges (74 atoms, 60 k-points): 55 s on 16 vCPUs (AMD EPYC)."]}}